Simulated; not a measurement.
{"formula": "KZnBe3F9", "space_group": "P-6c2", "property": "surface energy and band edges", "of": {"face": "(1 1 -2 0)", "termination": "F, with half a plane of Be2F4 at 0.69 Å, F at 0.89 Å, Be at 1.22 Å and 4 F at 1.49 Å beneath it as cut"}, "method": {"name": "r²SCAN on a slab, with HSE06 for the band edges that are marked so", "program": "dft", "known_error": "In our tests on ten faces, ionisation energies were on average 0.4 eV off in HSE06 and 0.8 in r²SCAN, and up to 1.1 and 1.7 too low (MgO), and seven faces' affinities 0.3 and 0.4 eV off on average, and up to 0.9 and 1.2; the surface energy is untested."}, "notes": ["The cut parts groups that share a corner in the crystal, and leaves the bridging F on only one of them. Such a face may bond again in a way that wasn't found, and lie much lower.", "The band edges are the crystal's own, and leave out the face's states in the gap.", "The cut isn't flat, but goes round some atoms.", "The cut breaks 7.3 K–F (2.71 to 3.44 Å), 3.7 Be–F (1.57 Å) and 3.7 Zn–F (2.02 Å) bonds per nm², for the two new faces together.", "The slab is bare and stoichiometric. A learned potential (PET-OMat) chose its cut and starting positions, from which r²SCAN relaxed it, with its middle held. A reconstruction may have been missed.", "The remaining notes are on the crystal's structure and ground state.", "The gap of a halide in r²SCAN is typically 25 to 35% too narrow, by our tests."], "caution": "Some of these results are doubtful; see the notes after them.", "structure": {"cell": {"a": 6.566, "c": 9.635}, "sites": [["K", "2a", 0, 0, 0], ["Zn", "2c", "1/3", "2/3", 0], ["Be", "6k", 0.4475, 0.0555, 0.25], ["F", "6k", 0.4237, 0.2833, 0.25], ["F", "12l", 0.0822, 0.4094, 0.1182]], "relaxed_in": "r²SCAN", "starting_structure": "a measured one from the Crystallography Open Database", "slab": {"atoms": 168, "thickness_A": 19.7, "surface_cell": {"a": 9.63, "b": 11.37, "gamma": 90.0}}}, "values": {"surface_energy_J_per_m2": 0.68, "ionisation_energy_eV": 10.39, "electron_affinity_eV": 3.38, "ionisation_energy_hse06_eV": 11.84, "electron_affinity_hse06_eV": 3.05, "gap_at_face_eV": 5.17, "filled_surface_states_above_valence_top_eV": 1.59, "empty_surface_states_below_conduction_bottom_eV": 0.26, "tensile_surface_stress_averaged_over_directions_N_per_m": 0.3, "outer_atoms_move_out_from_slab_middle_A": {"F": 0.75}}, "ground_state": {"method": "r²SCAN", "program": "dft", "energy_above_hull_meV_per_atom": 0, "magnetic_order": "none"}, "notes_on_the_results": {"notes": ["Relaxing moves F atoms by up to 2.2 Å, so the values are of a face that has rearranged, and may no longer end as it was cut.", "The gap is wider than any in our tests, so the band edges may be off by more than in those.", "Another cut of this face gives 0.73 J/m²."]}, "run_times": {"this_property": ["The learned potential PET-OMat, first guess at the structure, which DFT may not use (28 atoms): 14 s on 4 vCPUs (AMD EPYC).", "The learned potential PET-OMat, screening and relaxations of candidate slabs, 7 runs: from 96 s (at most 128 atoms, 1 face) to 8.6 min (at most 128 atoms, 9 faces) on 16 vCPUs, summing to 31 min.", "r²SCAN single point, 21 runs: from 25 s (56 atoms, 24 k-points) to 33 min (168 atoms, 25 k-points, cell with vacuum) on 16 vCPUs, summing to 83 min.", "r²SCAN single point, 5 runs (28 atoms): from 34 s (48 k-points) to 49 s (56 k-points) on 4 vCPUs (Intel Xeon), summing to 3.5 min.", "r²SCAN relaxation in a fixed cell, 5 runs (cell with vacuum): from 60 s (112 atoms, 4 k-points, 6 steps) to 2.7 min (168 atoms, 4 k-points, 8 steps) on 16 vCPUs, summing to 9.1 min.", "r²SCAN single point with band energies, 2 runs (168 atoms, 6 k-points, bands at 12 k-points, cell with vacuum): 4.2 to 6.0 min each on 16 vCPUs (Intel Xeon).", "r²SCAN single point with band energies, 2 runs (28 atoms, bands at 1 k-point): 12 s (18 k-points) and 16 s (48 k-points) on 4 vCPUs (Intel Xeon).", "HSE06 single point with band energies (28 atoms, 18 k-points, bands at 1 k-point): 26 s on 16 vCPUs (Intel Xeon).", "HSE06 single point, 2 runs (112 atoms, 4 k-points, cell with vacuum): 3.6 to 5.3 min each on 16 vCPUs (Intel Xeon).", "Together these used 38 vCPU-hours.", "These runs were for 9 cuts of its faces together."]}}